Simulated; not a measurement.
{"formula": "YSi4B18C", "space_group": "C2/m", "property": "relaxed structure and formation energy", "method": {"name": "r²SCAN", "program": "dft", "known_error": "On alloys and other crystals with few anions or none in our tests, it missed measured formation enthalpies by 0.05 eV per atom and volumes by 1.5% on average. Its competing phases and elements may have used any of our builds. Put on one zero, their energies agreed within 0.13 meV per atom in nine of ten, but about one magnetic run in fifty ended in another state."}, "notes": ["A learned potential took the relaxation's first steps, and DFT finished it. No distortion of lower symmetry was looked for, except any that an order of spins or orbitals brings, so the crystal may be unstable against one.", "The hull is built from a list of measured and predicted phases of these elements, in the same method. Most of those were relaxed by a learned potential and then loosely by DFT, which in a few left the potential's cell as it was.", "In our tests the cohesive energies of 22 transition metals missed by 0.4 eV per atom on average, and a compound carries its elements' errors in proportion.", "A label such as Si1 counts that element's sites, in the structure's order.", "Our list of phases has no other structure of this formula, so none was compared.", "In an intermetallic compound, boride, carbide or silicide of a transition metal, the gap in r²SCAN can be too wide as well as too narrow."], "structure": {"cell": {"a": 12.274, "b": 10.001, "c": 7.886, "beta": 104.95}, "sites": [["Y", "4e", 0.25, 0.25, 0], ["Si", "4i", 0.0711, 0, 0.9276], ["Si", "4i", 0.2354, 0, 0.1615], ["Si", "8j", 0.0384, 0.193, 0.7551], ["B", "4i", 0.3763, 0, 0.0631], ["B", "4i", 0.4877, 0, 0.7697], ["B", "8j", 0.0342, 0.3564, 0.9127], ["B", "8j", 0.1091, 0.4105, 0.1274], ["B", "8j", 0.1185, 0.2044, 0.3947], ["B", "8j", 0.1423, 0.3704, 0.4879], ["B", "8j", 0.1577, 0.219, 0.6248], ["B", "8j", 0.1965, 0.3239, 0.3024], ["B", "8j", 0.2125, 0.0851, 0.5222], ["B", "8j", 0.2386, 0.1537, 0.3271], ["C", "4i", 0.4482, 0, 0.551]], "relaxed_in": "r²SCAN", "before_relaxation": {"source": "a guess, made by putting other elements into another crystal's structure, and relaxing or resizing it with learned potentials", "space_group": "C2/m", "cell": {"a": 12.257, "b": 10.024, "c": 7.877, "beta": 104.84}, "sites": [["Y", "4e", 0.25, 0.25, 0], ["Si", "4i", 0.0708, 0, 0.9269], ["Si", "4i", 0.2332, 0, 0.1591], ["Si", "8j", 0.0378, 0.1916, 0.7552], ["B", "4i", 0.3749, 0, 0.0633], ["B", "4i", 0.4882, 0, 0.7705], ["B", "8j", 0.0348, 0.3563, 0.913], ["B", "8j", 0.1091, 0.4101, 0.1267], ["B", "8j", 0.1181, 0.2045, 0.3959], ["B", "8j", 0.1419, 0.3701, 0.4882], ["B", "8j", 0.1579, 0.2194, 0.6264], ["B", "8j", 0.1964, 0.3239, 0.3022], ["B", "8j", 0.2123, 0.0852, 0.5223], ["B", "8j", 0.2378, 0.1533, 0.3262], ["C", "4i", 0.4479, 0, 0.5512]]}}, "values": {"formation_energy_eV_per_atom": -0.23, "energy_above_hull_meV_per_atom": 2, "cohesive_energy_eV_per_atom": 6.14, "band_gap_eV": 1.63, "gap_is_direct": false, "least_direct_gap_eV": 1.68, "density_g_per_cm3": 2.9, "volume_Å3_per_atom": 9.74, "magnetic_order": "none", "dimensions_of_bonding": 3, "is_polar": false, "nearest_neighbours_Å": {"B–C": 1.67, "B–B": 1.7, "Si–B": 1.99, "Si–Si": 2.32, "Y–B": 2.73}, "neighbours": {"Y": "12 B at 2.73 to 2.92 Å and 6 Si (2 at 2.83, 2 at 2.87 and 2 at 3.28 Å)", "Si1": "4 Si (1 at 2.32, 2 at 2.34 and 1 at 2.36 Å) and 2 Y at 3.28 Å", "Si2": "3 B (2 at 2.01 and 1 at 2.07 Å), 1 Si at 2.36 Å and 2 Y at 2.83 Å", "Si3": "3 B (1 at 1.99, 1 at 2.01 and 1 at 2.06 Å), 1 Si at 2.34 Å and 1 Y at 2.87 Å [SiB₃, with angles of 98, 110 and 114°]", "B1": "5 B (2 at 1.79, 2 at 1.80 and 1 at 1.84 Å), 1 Si at 2.07 Å and 2 Y at 2.92 Å", "B2 and B6": "1 C at 1.67 to 1.68 Å and 5 B at 1.80 to 1.86 Å", "B3, B7 and B10": "5 B at 1.76 to 1.84 Å, 1 Si at 2.01 to 2.06 Å and 1 Y at 2.77 to 2.90 Å", "B4 and B8": "6 B at 1.74 to 1.84 Å and 1 Y at 2.73 Å", "B5": "5 B at 1.76 to 1.81 Å and 1 Si at 1.99 Å", "B9": "6 B at 1.70 to 1.86 Å", "C": "3 B (1 at 1.67 and 2 at 1.68 Å) and 1 C at 1.67 Å"}, "lowest_mixture_of_other_formulas": [{"formula": "Y2Si9B36C", "space_group": "Cm", "share_of_atoms": 0.867, "formation_energy_eV_per_atom": -0.23, "structure_is_by_analogy": true}, {"formula": "B4C", "space_group": "Cm", "share_of_atoms": 0.097, "formation_energy_eV_per_atom": -0.127, "structure_is_from": "the Materials Project"}, {"formula": "YB4", "space_group": "P4/mbm", "share_of_atoms": 0.028, "formation_energy_eV_per_atom": -0.66, "structure_is_from": "the Materials Project"}, {"formula": "SiC", "space_group": "P6_3mc", "share_of_atoms": 0.008, "formation_energy_eV_per_atom": -0.3, "structure_is_from": "the Materials Project"}], "energy_above_that_mixture_meV_per_atom": 2}, "notes_on_the_results": {"notes": ["The formation energy is relative to hcp Y (ferromagnetic in r²SCAN, unlike the real metal; the moments lower that metal by about 40 meV per Y atom), diamond Si, α-rhombohedral B and graphite.", "The relaxed crystal is itself among the listed phases, one built by analogy with a form of TbSi₄B₁₈C.", "No moments survive from a start with parallel spins.", "The band gap is indirect, from a point near k = (0.52, 0.02, −0.21) to Γ. At their nearest, the two edges' k-points lie 0.29 Å⁻¹ apart. The least direct gap lies at Γ. Here k is in the reciprocal axes of the conventional cell."]}, "run_times": {"relaxation_and_ground_state": ["The learned potential PET-MAD, first guess at the structure, which DFT may not use (48 atoms): 11 s on 4 vCPUs (Intel Xeon).", "r²SCAN single point, 2 runs (48 atoms): 9 s (24 k-points, spin-polarised) and 14 s (90 k-points) on 16 vCPUs (AMD EPYC).", "r²SCAN relaxation (48 atoms, 24 k-points, 6 steps): 11 s on 16 vCPUs (AMD EPYC).", "r²SCAN single point with band energies, 5 runs (48 atoms, 24 k-points): from 8 s (bands at 15 k-points) to 17 s (bands at 68 k-points) on 16 vCPUs (AMD EPYC), summing to 61 s.", "Together these used 26 vCPU-minutes."]}}